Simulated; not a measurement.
{"formula": "CaAlPaO5", "space_group": "C2/c", "property": "electric field gradients and quadrupole couplings", "method": {"name": "r²SCAN", "program": "dft", "known_error": "In our tests on 74 crystals, 83 quadrupole couplings of various elements lay typically 10% from the measured ones, and within 25% four times in five, though small ones can be far off."}, "notes": ["The gradients are for atoms at rest. Vzz is the tensor's principal value of largest size. A coupling is the size of eQVzz/h, for the isotope's tabulated quadrupole moment Q (Stone, IAEA, INDC(NDS)-0833, 2021). A site's number counts its element's sites in the structure's order. The gradients are calculated with harder PAW data than usual, which can change the gradients at elements other than Pa by about a tenth.", "Spin–orbit coupling is left out, which can move the gradients at and beside Pa. In our tests it moved some heavy elements' by next to nothing, and Bi's in Bi₂Se₃ by over half.", "The remaining notes are on the crystal's structure and ground state.", "Few compounds of Pa have been made, so a missing competing phase is likelier than usual.", "Where empty 5f levels set the gap, that in r²SCAN can be far narrower than a hybrid functional's, and we haven't tested it against measurement.", "With spin–orbit coupling a gap in r²SCAN is usually too narrow, so it needn't be nearer the real one than the gap without."], "caution": "Some of these results are doubtful; see the notes after them.", "structure": {"cell": {"a": 6.864, "b": 9.319, "c": 7.801, "beta": 112.34}, "sites": [["Ca", "4e", 0, 0.3449, 0.25], ["Al", "4e", 0, 0.6824, 0.25], ["Pa", "4a", 0, 0, 0], ["O", "4e", 0, 0.099, 0.25], ["O", "8f", 0.1237, 0.2034, 0.6404], ["O", "8f", 0.1711, 0.4394, 0.9115]], "relaxed_in": "r²SCAN", "starting_structure": "a calculated one from the Alexandria database"}, "values": {"sites": {"Ca": {"Vzz_1e21_V_per_m2": 7.05, "asymmetry": 0.35, "isotope": "43Ca", "quadrupole_coupling_size_MHz": 6.96, "highest_NQR_line_MHz": 1.47}, "Al": {"Vzz_1e21_V_per_m2": -1.23, "asymmetry": 0.81, "isotope": "27Al", "quadrupole_coupling_size_MHz": 4.37, "highest_NQR_line_MHz": 1.19}, "Pa": {"Vzz_1e21_V_per_m2": 29.3, "asymmetry": 0.45, "Vzz_axis": "at 66° to its shortest bond (to O)"}, "O1": {"Vzz_1e21_V_per_m2": -1.21, "asymmetry": 0.09, "isotope": "17O", "quadrupole_coupling_size_MHz": 0.748, "highest_NQR_line_MHz": 0.224}, "O2": {"Vzz_1e21_V_per_m2": -1.61, "asymmetry": 0.81, "isotope": "17O", "quadrupole_coupling_size_MHz": 0.997, "highest_NQR_line_MHz": 0.272}, "O3": {"Vzz_1e21_V_per_m2": 1.43, "asymmetry": 0.48, "isotope": "17O", "quadrupole_coupling_size_MHz": 0.886, "highest_NQR_line_MHz": 0.255}}}, "ground_state": {"method": "r²SCAN", "program": "dft", "energy_above_hull_meV_per_atom": 106, "magnetic_order": "none"}, "notes_on_the_results": {"notes": ["Where the asymmetry is near 1, Vzz's sign and axis say little."]}, "run_times": {"this_property": ["r²SCAN single point with electric field gradients (16 atoms, 160 k-points, 800 eV cutoff): 59 s on 16 vCPUs (Intel Xeon)."]}}